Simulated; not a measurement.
{"formula": "Ni12AlAs3", "space_group": "P4/mmm", "property": "Bader charges", "method": {"name": "r²SCAN, with Bader's analysis of the density", "program": "our DFT code", "known_error": "In our tests on over 100 crystals, our DFT code's and VASP's mean charges of an element differed by 0.01 e in the median, and by about 0.3 e at most, in perchlorates, where our DFT code's match a calculation with all the electrons."}, "notes": ["Sites are numbered by element in the order of the structure's list, and are given only where an element's atoms differ by 0.05 e or more.", "A Bader charge is not an oxidation state: in a salt it's usually smaller, and in an alloy it also counts how the atoms share the space.", "Our own script averages the atoms' charges, and gives any maximum of the density on a bond between two like atoms of a non-metal or metalloid to those atoms.", "Electrons between the atoms, as in an electride, count as an atom's unless the density has a maximum there."], "structure": {"cell": {"a": 3.541, "c": 14.188}, "sites": [["Ni", "1a", 0, 0, 0], ["Ni", "1b", 0, 0, 0.5], ["Ni", "2g", 0, 0, 0.2519], ["Ni", "4i", 0, 0.5, 0.1253], ["Ni", "4i", 0, 0.5, 0.3751], ["Al", "1c", 0.5, 0.5, 0], ["As", "1d", 0.5, 0.5, 0.5], ["As", "2h", 0.5, 0.5, 0.2456]], "relaxed_in": "r²SCAN", "starting_structure": "a calculated one from the Alexandria database"}, "values": {"mean_charges_e": {"Ni": -0.13, "Al": 2.02, "As": -0.15}, "charges_of_unlike_sites_e": {"Ni1": -0.63, "Ni2": 0.05, "Ni3": 0.04, "Ni4": -0.32, "Ni5": 0.05}, "mean_basin_volumes_Å3": {"Ni": 10.9, "Al": 5.1, "As": 13.8}}, "ground_state": {"method": "r²SCAN", "program": "our DFT code", "energy_above_hull_meV_per_atom": 51, "magnetic_order": "none"}, "run_times": {"this_property": ["Our DFT code, r²SCAN single point with Bader charges (16 atoms, 1,176 k-points): 35 s on 16 vCPUs (AMD EPYC)."]}}